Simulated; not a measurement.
{"formula": "AgMn3(CO3)4", "space_group": "R32", "property": "relaxed structure and formation energy", "method": {"name": "r²SCAN+U (U = 1.7 eV on Mn)", "program": "dft", "known_error": "On oxides and halides with a U in our tests, it missed measured formation enthalpies by 0.03 eV per atom and volumes by 1% on average. Its competing phases and elements may have used any of our builds. Put on one zero, their energies agreed within 0.13 meV per atom in nine of ten, but about one magnetic run in fifty ended in another state."}, "notes": ["A learned potential took the relaxation's first steps, and DFT finished it. No distortion of lower symmetry was looked for, except any that an order of spins or orbitals brings, so the crystal may be unstable against one.", "The hull is built from a list of measured and predicted phases of these elements, in the same method. Most of those were relaxed by a learned potential and then loosely by DFT, which in a few left the potential's cell as it was.", "The energies of the metals with a U, and of O₂, F₂ and Cl₂, each have a shift that is fitted to measured formation enthalpies.", "The states at the Fermi level are averaged over about 0.1 eV.", "A label such as C1 counts that element's sites, in the structure's order.", "Our list of phases has no other structure of this formula, so none was compared.", "r²SCAN+U can choose the wrong magnetic order, or give one to a crystal that really has none."], "caution": "Some of these results are doubtful; see the notes after them.", "values": {"formation_energy_eV_per_atom": -1.641, "energy_above_hull_meV_per_atom": 14, "band_gap_eV": 0.0, "states_at_fermi_level_per_eV_per_atom": 0.27, "unenhanced_sommerfeld_coefficient_mJ_per_K2_per_mol_of_atoms": 0.65, "density_g_per_cm3": 3.94, "volume_Å3_per_atom": 10.8, "magnetic_order": "ferromagnetic", "kind_of_order_is_decided_in_this_method": true, "net_moment_μB_per_formula_unit": 14.0, "dimensions_of_bonding": 3, "is_polar": false, "nearest_neighbours_Å": {"C–O": 1.28, "Mn–O": 2.07, "Ag–O": 2.48}, "neighbours": {"Ag": "6 O at 2.48 Å [AgO₆ trigonal prism]", "Mn": "6 O (2 at 2.07 and 4 at 2.17 Å) [MnO₆ octahedron, angles 74 to 100°]", "C1 and C2": "3 O at 1.28 to 1.30 Å", "O1 and O2": "1 C at 1.28 to 1.30 Å and 2 Mn at 2.17 Å", "O3": "1 C at 1.28 Å, 1 Mn at 2.07 Å (C–O–Mn 135°) and 1 Ag at 2.48 Å"}, "shortest_distances_of_other_pairs_Å": {"Mn–Mn": 3.45, "Ag–Mn": 3.87}, "lowest_mixture_of_other_formulas": [{"formula": "MnCO3", "space_group": "R-3c", "share_of_atoms": 0.625, "formation_energy_eV_per_atom": -1.855, "structure_is_from": "the Materials Project"}, {"formula": "CO2", "space_group": "Pa-3", "share_of_atoms": 0.15, "formation_energy_eV_per_atom": -1.463, "structure_is_from": "the Materials Project"}, {"formula": "Ag2CO3", "space_group": "P2_1/m", "share_of_atoms": 0.15, "formation_energy_eV_per_atom": -0.924, "structure_is_from": "the Materials Project"}, {"formula": "MnO2", "space_group": "P4_2/mnm", "share_of_atoms": 0.075, "formation_energy_eV_per_atom": -1.836, "structure_is_from": "the Materials Project"}], "energy_above_that_mixture_meV_per_atom": 14}, "structure": {"cell": {"a": 9.689, "c": 7.974}, "sites": [["Ag", "3a", 0, 0, 0], ["Mn", "9d", 0.5355, 0, 0], ["C", "3b", 0, 0, 0.5], ["C", "9e", 0.4629, 0, 0.5], ["O", "9e", 0.5969, 0, 0.5], ["O", "9e", 0.8676, 0, 0.5], ["O", "18f", 0.0008, 0.2019, 0.8085]], "relaxed_in": "r²SCAN+U (U = 1.7 eV on Mn)", "before_relaxation": {"source": "a calculated one from the Alexandria database", "space_group": "R32", "cell": {"a": 9.836, "c": 8.143}, "sites": [["Ag", "3a", 0, 0, 0], ["Mn", "9d", 0.5345, 0, 0], ["C", "3b", 0, 0, 0.5], ["C", "9e", 0.4641, 0, 0.5], ["O", "9e", 0.5969, 0, 0.5], ["O", "9e", 0.8682, 0, 0.5], ["O", "18f", 0.0021, 0.2024, 0.8109]]}}, "notes_on_the_results": {"notes": ["Through its 6 O, Ag shares corners with 6 Mn and 6 C. Through its 6 O, Mn shares edges with 2 Mn, and corners with 2 Ag and 6 C. Through its 3 O, C1 shares corners with 6 Mn. Through its 3 O, C2 shares corners with 2 Ag and 4 Mn.", "The formation energy is relative to fcc Ag, Mn's fitted energy, graphite and O₂'s fitted energy.", "Occupations of the d shells' natural orbitals, out of 1 for each spin, with U = 1.7 eV on Mn: Mn, majority 1.00 × 3, 0.98, 0.87 and minority 0.10, 0.09, 0.03 × 3.", "The electrons with a U may settle in several states, and this is the lowest that a search found in this cell.", "Its Fermi level lies about 0.3 eV below a gap of about 3.3 eV, with 1 hole between them for every 20 atoms. A functional without exact exchange, or a high symmetry, can spread out a carrier that the real crystal traps.", "The crystal comes out as a metal with its U, which suits insulators: a U favours moments, and an order of charges or orbitals that would open a gap can be missed."]}, "run_times": {"relaxation_and_ground_state": ["The learned potential PET-OMat, first guess at the structure, which DFT may not use (20 atoms): 10 s on 4 vCPUs (Intel Xeon).", "r²SCAN+U single point (20 atoms, 54 k-points, spin-polarised): 25 s on 4 vCPUs (AMD EPYC).", "r²SCAN+U search for the lowest filling of the orbitals, 2 runs (20 atoms, 3×3×3 k-mesh, spin-polarised, light settings): 19 to 22 s each on 4 vCPUs (AMD EPYC).", "r²SCAN+U single point, 3 runs (20 atoms, spin-polarised): from 11 s (3×3×3 k-mesh, light settings) to 18 s (54 k-points) on 4 vCPUs (AMD EPYC), summing to 40 s.", "r²SCAN+U single point, 19 runs (spin-polarised): from 11 s (20 atoms, 180 k-points, light settings) to 4.5 min (40 atoms, 256 k-points) on 16 vCPUs (AMD EPYC), summing to 14 min.", "r²SCAN+U relaxation, 3 runs (spin-polarised): from 26 s (20 atoms, 176 k-points, 7 steps) to 4.0 min (40 atoms, 96 k-points, 8 steps) on 16 vCPUs, summing to 6.5 min.", "r²SCAN+U single point with band energies, 2 runs (20 atoms, 8×8×8 k-mesh, spin-polarised): 24 s (bands at 13 k-points) and 55 s (bands at 164 k-points) on 16 vCPUs (AMD EPYC).", "Together these used 6.0 vCPU-hours."]}}